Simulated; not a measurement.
{"formula": "Ni12Ge3Sb", "space_group": "P4/mmm", "property": "Mössbauer parameters", "of": {"nucleus": "121Sb"}, "method": {"name": "r²SCAN", "program": "dft", "known_error": "In our tests its isomer shifts missed 16 measured ones by 0.5 mm/s on average, and its quadrupole couplings missed 83 measured ones of various elements, three of them Sb's, by 10% in the median."}, "notes": ["The parameters are for atoms at rest. Velocities are for the γ ray of 37.13 keV. The coupling is eQVzz, for the ground level's tabulated quadrupole moment Q of −543 mb (Stone, IAEA, INDC(NDS)-0833, 2021).", "The isomer shift is against InSb, from the density at the nucleus by a straight line that is fitted to the measured shifts of 16 sites. In our tests that line put InSb itself at +0.47 mm/s, and not at zero. How well it ranks similar crystals hasn't been tested.", "Spin–orbit coupling is left out, which can move the gradients at and beside Sb. In our tests it moved some heavy elements' by next to nothing, and Bi's in Bi₂Se₃ by over half."], "structure": {"cell": {"a": 3.581, "c": 14.233}, "sites": [["Ni", "1a", 0, 0, 0], ["Ni", "1b", 0, 0, 0.5], ["Ni", "2g", 0, 0, 0.2455], ["Ni", "4i", 0, 0.5, 0.1226], ["Ni", "4i", 0, 0.5, 0.3669], ["Ge", "1c", 0.5, 0.5, 0], ["Ge", "2h", 0.5, 0.5, 0.2434], ["Sb", "1d", 0.5, 0.5, 0.5]], "relaxed_in": "r²SCAN", "starting_structure": "a calculated one from the Alexandria database"}, "values": {"sites": {"Sb": {"isomer_shift_mm_per_s": 2.87, "quadrupole_coupling_mm_per_s": -1.54, "Vzz_1e21_V_per_m2": 3.51, "asymmetry": 0, "Vzz_axis": "along c"}}}, "ground_state": {"method": "r²SCAN", "program": "dft", "energy_above_hull_meV_per_atom": 13, "magnetic_order": "none"}, "notes_on_the_results": {"notes": ["By Löwdin's projections, Sb's valence shell holds 1.61 s and 3.55 p electrons, of which the p orbital along the axis of Vzz holds 1.17 electrons, and the two across it 1.19 each on average. These counts move charge from anions to cations, so they compare only between sites with like neighbours, and to about 0.03 electron. In our tests an imbalance of under 0.2 electron followed the gradient poorly. In a few test crystals an s electron was worth about −19 mm/s of shift, and a p electron +1."]}, "run_times": {"this_property": ["r²SCAN single point with electric field gradients (16 atoms, 972 k-points): 32 s on 16 vCPUs (Intel Xeon).", "r²SCAN single point with electric field gradients (16 atoms, 484 k-points): 1.8 min on 4 vCPUs (Intel Xeon).", "r²SCAN single point (16 atoms, 1,176 k-points): 62 s on 16 vCPUs (Intel Xeon).", "Together these used 32 vCPU-minutes."]}}